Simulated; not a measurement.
{"formula": "Na2Co(AsO4)(CO3)", "space_group": "P2_1/m", "property": "effective masses", "method": {"name": "r²SCAN+U without spin–orbit coupling or phonons, as the bare bands' conductivity masses, averaged over each edge's carriers at 300 K", "program": "The DFT code and BoltzTraP2 26.3.1"}, "notes": ["A carrier's mass is the harmonic mean over directions.", "The distance to the next band is the least at one k-point, among the states within 0.1 eV of the edge.", "Values are capped at 50 mₑ. A heavier mass is only rough, and the interpolation's noise can make it far too light.", "Coordinates of k are in the reciprocal axes of the conventional cell.", "The remaining notes are on the crystal's structure and ground state.", "In a compound of low-spin Fe, Co or Ni without moments, the gap in r²SCAN+U can be too wide as well as too narrow."], "caution": "Some of these results are doubtful; see the notes after them.", "values": {"electron_mass_mₑ": 1.2, "electron_masses_by_direction_mₑ": {"along b": 0.41, "at 21° from [101]": 16, "at 9° from [10−1]": 22}, "electron_density_of_states_mass_mₑ": 3.2, "effective_density_of_conduction_states_at_300_K_per_cm3": 1.4e+20, "conduction_bottom_at": "Γ", "distance_to_the_next_conduction_band_eV": 0.17, "hole_mass_mₑ": 5.5, "hole_masses_by_direction_mₑ": {"along b": 2.1, "along a": 14, "normal to the ab plane": "over 50"}, "hole_density_of_states_mass_mₑ": 8.6, "effective_density_of_valence_states_at_300_K_per_cm3": 6.3e+20, "valence_top_at": "zone-boundary point k = (0.5, 0, 0)", "distance_to_the_next_valence_band_eV": 0.02}, "structure": {"cell": {"a": 5.174, "b": 6.442, "c": 8.911, "beta": 92.31}, "sites": [["Na", "4f", 0.2353, -0.0086, 0.2689], ["Co", "2e", 0.7901, 0.25, 0.1612], ["C", "2e", 0.7149, 0.25, 0.4175], ["As", "2e", 0.2864, 0.25, 0.9275], ["O", "2e", 0.1377, 0.25, 0.0917], ["O", "2e", 0.5326, 0.25, 0.311], ["O", "2e", 0.6138, 0.25, 0.9624], ["O", "2e", 0.6747, 0.25, 0.5532], ["O", "2e", 0.9424, 0.25, 0.3598], ["O", "4f", 0.2, 0.0465, 0.8176]], "relaxed_in": "r²SCAN+U (U = 2.3 eV on Co)", "starting_structure": "a calculated one from the Materials Project"}, "ground_state": {"method": "r²SCAN+U", "program": "dft", "energy_above_hull_meV_per_atom": 4, "magnetic_order": "none"}, "notes_on_the_results": {"notes": ["Holes, whose edge lies at the zone-boundary point k = (0.5, 0, 0): 2.13 mₑ along b, 14.5 along a and 190 normal to the ab plane, with a harmonic mean of 5.52. Their density-of-states mass, with all bands and valleys, is 8.57 mₑ. At the edge's own wavevector, the next band lies 0.03 eV lower. Among the states within 0.1 eV of the edge, that vertical distance falls to about 0.02 eV."], "on_the_method": {"known_error": "We have no test on bands as narrow as its holes', whose masses depend strongly on the functional and the U, and whose real carriers often hop as small polarons."}}, "run_times": {"this_property": ["r²SCAN+U single point with band energies, 6 runs (24 atoms, 120 k-points): from 20 s (bands at 57 k-points) to 43 s (bands at 320 k-points) on 16 vCPUs (Intel Xeon), summing to 3.3 min.", "BoltzTraP2, band interpolation and Boltzmann transport (24 atoms, 7 bands, 799 irreducible k-points): 37 s on 4 vCPUs (AMD EPYC).", "Together these used 55 vCPU-minutes."]}}